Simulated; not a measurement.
{"formula": "PuVCl5", "space_group": "P2_1/m", "property": "band gap", "method": {"name": "HSE06, without phonons or spin–orbit coupling", "program": "dft", "known_error": "We have no test on such magnets, and in our tests on four magnetic dioxides of actinides HSE06 missed the measured gap by 0.3 eV on average."}, "notes": ["Whether the gap is direct is judged in the zone of the magnetic cell, which is twice as large as the crystal's primitive cell and folds its bands.", "HSE06 can hold up moments and open a false gap in a compound that is really a metal, as many with one d electron or a mixed valence are.", "Spin–orbit coupling, which is left out, splits a partly filled f shell, and may change this gap markedly.", "The remaining notes are on the crystal's structure and ground state.", "A partly filled 5f shell has several states in r²SCAN, and a calculation can end in one that is up to 0.1 eV per atom above the lowest, with another gap and another ranking of the magnetic orders.", "r²SCAN puts the filled 5f levels of plutonium too high and the empty ones too low, so the real gap may be much wider than r²SCAN's, as it was by 1.5 to 2 eV in our tests of three dioxides.", "r²SCAN+U+rVV10 can choose the wrong magnetic order, or give one to a crystal that really has none."], "caution": "The crystal's structure or ground state is in some doubt; see the notes after the results.", "values": {"band_gap_eV": 2.27, "gap_type": "direct", "least_direct_gap_eV": 2.27, "band_gap_with_spin_orbit_eV": null, "sizes_of_the_largest_moments_within_atomic_spheres_μB": {"Pu": 4.69, "V": 2.5}}, "structure": {"cell": {"a": 6.97, "b": 3.819, "c": 13.55, "beta": 94.33}, "sites": [["Pu", "2e", 0.1551, 0.25, 0.1453], ["V", "2e", 0.6056, 0.25, 0.6008], ["Cl", "2e", 0.1191, 0.25, 0.9236], ["Cl", "2e", 0.2868, 0.25, 0.5052], ["Cl", "2e", 0.4937, 0.25, 0.2937], ["Cl", "2e", 0.603, 0.25, 0.9103], ["Cl", "2e", 0.9184, 0.25, 0.7026]], "relaxed_in": "r²SCAN+U+rVV10 (U = 1 eV on V)", "starting_structure": "a calculated one from the Alexandria database"}, "ground_state": {"method": "r²SCAN+U+rVV10", "program": "dft", "energy_above_hull_meV_per_atom": 49, "band_gap_eV": 0.64, "band_gap_with_spin_orbit_eV": 0.65, "magnetic_order": "antiferromagnetic"}, "notes_on_the_results": {"notes": ["HSE06 with spin–orbit coupling isn't set up here for magnets. The change that the coupling makes in r²SCAN+U+rVV10 would leave a gap of 2.28 eV, but what it does to this partly filled shell there needn't hold in HSE06.", "The remaining notes are on the crystal's structure and ground state.", "The ground state's moments on plutonium are the spins alone, without the orbital moments that spin–orbit coupling brings. The real moments on plutonium, and their order, may be quite different, or they may vanish."]}, "run_times": {"this_property": ["HSE06 single point with band energies, with its SCF unconverged (28 atoms, 18 k-points, bands at 10 k-points, spin-polarised): 3.2 min on 32 vCPUs (Intel Xeon).", "HSE06 single point with band energies, 2 runs (28 atoms, 18 k-points, bands at 10 k-points, spin-polarised): 32 to 33 min each on 32 vCPUs (Intel Xeon).", "PBEsol+U single point, 2 runs (28 atoms, 4 k-points, spin-polarised): 17 s to 2.4 min each on 4 vCPUs (AMD EPYC).", "PBEsol+U search for the lowest filling of the orbitals (28 atoms, 4 k-points, spin-polarised, light settings): 3.6 min on 4 vCPUs (AMD EPYC).", "Together these used 37 vCPU-hours."]}}